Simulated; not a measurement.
{"formula": "Cu2CdSiS4", "space_group": "Pmn2_1", "property": "an insulator's band gap by Slater's half-occupation idea, a semilocal stand-in for GW", "method": {"name": "the DFT-1/2 method, starting from the crystal as relaxed in r²SCAN", "program": "VASP 6.6.1; Quantum ESPRESSO 7.5 for the free atoms' tabulated potentials", "run_in": "PBEsol-1/2", "in_general": "Ferreira, Marques and Teles's method (2008) adds to PBEsol the change in an atom's potential on losing half an electron, cut off to give the widest gap. It is self-consistent, without spin–orbit coupling. Against Tran and Blaha's measured gaps (2017), ours average 0.3 eV too wide for 32 semiconductors (at worst 1.0), and too narrow for five wide-gap oxides (0.5), seven wide-gap halides (1.0), and copper(I) oxide and halides (0.9). Quantum ESPRESSO's atomic code gives that change in the potential, and VASP the levels. Our own scripts trim the change, add it to the PAW data, choose the shells and radii, and find the band edges.", "caveats": ["The compounds of copper(I) that we compared with measurement have much Cu d at the top too. On average the gaps of three halides and an oxide came out 0.9 eV too narrow, and those of six chalcopyrites with S, Se or Te 0.3 eV.", "Its base functional and its rule for d shells were kept here partly because the alternatives overshot measured gaps further, and this crystal may have been among those compared."]}, "notes": ["In plain PBEsol, the valence top's projection on the atoms' orbitals is 63% Cu d and 33% S p. Half an electron was taken from each of Cu 3d and S 3p."], "structure": {"cell": {"a": 7.611, "b": 6.44, "c": 6.239}, "sites": [["Cu", "4b", 0.2484, 0.1752, 0], ["Cd", "2a", 0, 0.3468, 0.4969], ["Si", "2a", 0, 0.6809, 0.9934], ["S", "2a", 0, 0.359, 0.9042], ["S", "2a", 0, 0.7086, 0.3361], ["S", "4b", 0.2238, 0.8405, 0.8653]], "relaxed_in": "r²SCAN", "starting_structure": "a calculated one from the Materials Project"}, "values": {"band_gap_in_PBEsol-1/2_in_eV": 2.51, "excess_of_the_least_direct_gap_over_the_band_gap_in_PBEsol-1/2_in_eV": 0}, "notes_on_the_results": {"notes": ["Band gap in PBEsol-1/2, by VASP, on the structure that r²SCAN gave: 2.51 eV, direct, at Γ.", "The radii were scanned on a coarser k-mesh, where plain PBEsol gives a gap of 0.99 eV. Each shell was scanned with the other kept shells corrected. With Cu 3d's potential cut off at 1.96, 2.30 and 2.69 Å, the gap is 2.46, 2.51 and 2.43 eV, against 1.39 without it, so 2.26 Å was taken, at the peak of a curve through those. With S 3p's potential cut off at 1.59, 1.87 and 2.18 Å, the gap is 2.38, 2.50 and 2.38 eV, against 1.82 without it, so 1.87 Å was taken.", "With the correction, the projection is 66% Cu d and 30% S p at the valence top, and 45% S s, 21% Cd s, 15% Si s and 12% Cu s at the conduction bottom. The compounds of copper(I) that we compared with measurement have much Cu d at the top too. On average the gaps of three halides and an oxide came out 0.9 eV too narrow, and those of six chalcopyrites with S, Se or Te 0.3 eV.", "Band gap in r²SCAN itself, by our DFT code in the ground state: 1.44 eV, direct, at Γ."]}, "run_times": {"this_calculation": ["VASP, PBEsol-1/2 ground state and band-edge search, with the coarser runs that choose the correction (16 atoms, 36 k-points): 8.1 min on 16 vCPUs (AMD EPYC)."]}}